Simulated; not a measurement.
{"material": "amorphous SiO₂/largely crystalline HfO₂ with an oxide layer of 75% Be and 25% Ta", "family": "dipole layers between amorphous silica and largely crystalline hafnia", "design": {"dopant": "Be", "codopant": "Ta", "share": 25}, "added_cations_1e14_per_cm2": {"Be": 5.44, "Ta": 1.81}, "method": "Learned potentials made this structure. NEP89 quenched the two films, and PET-MAD relaxed them, and then, with every mass set to 25 u, melted the middle of the stack at 5000 K, held it at 3200 K for 4.5 ps, cooled it to 1400 K in 9 ps and then to 100 K, and relaxed it. r²SCAN at 500 eV (PAW, Γ point, dipole correction) then relaxed it for up to 12 steps, towards 0.12 eV/Å. Atoms tagged 0 stayed where the potentials put them, and those tagged 2 moved as one body. The undoped stacks' and crystalline oxides' values were calculated beforehand in the DFT code, with the same PAW files. A threshold shift is the vacuum step of a blank, which is the same stack with a layer of HfO₂, less this stack's.", "check_against_measurements": "This method missed its check: for six elements, differences between mean shifts were 0.32 V off, where 0.25 was allowed and predicting no change gives 0.44. That supports a large change's direction, and not its size. The other quantities are unchecked. No measured shift was compared for Be.", "limits": "There is no silicon channel, gate metal or fixed charge, and the layer was put at the interface by hand. The potentials have no explicit long-range electrostatics. PET-MAD's energies favour large dipoles more than r²SCAN's do, so it probably exaggerates differences between layers. The slab's free faces can set its gap. The melt's height is fixed by an assumed volume for each oxide, which the added thickness mostly repeats.", "note": "This is one small glass. Its step scatters from glass to glass by 0.6 to 1.2 V, depending on the layer, so only the mean of many is a prediction. A state's shares are as the DFT code divides it among the atoms, and another division would give other shares.", "zero_of_the_shifts": "The blank only adds HfO₂ to HfO₂, which should shift nothing, yet its vacuum step lies 0.26 ± 0.05 V from that of the stack with no layer, for an unknown cause. So the zero of these shifts is unsure by about that much, and those from the blank were mostly more negative than the measured ones.", "threshold_shift_of_all_cells_V": {"mean": 0.172, "standard_error": 0.075, "cells": 128, "mean_from_the_stack_with_no_layer": 0.437}, "r2SCAN": {"vacuum_step_hafnia_less_silica_eV": -2.209, "slab_gap_eV": 3.591, "highest_filled_state_shares": {"O": 0.94, "Si": 0.04, "Hf": 0.0, "Be": 0.02, "Ta": 0.0}, "lowest_empty_state_shares": {"O": 0.36, "Si": 0.0, "Hf": 0.16, "Be": 0.0, "Ta": 0.47}, "threshold_shift_V": 0.943, "largest_force_left_eV_per_angstrom": 0.065, "dopants": {"Be": {"effective_coordination_number": 3.02, "oxygen_bond_angstrom": 1.548, "share_of_its_oxygens_on_Si": 0.62, "share_of_its_oxygens_on_Hf": 0.38}, "Ta": {"effective_coordination_number": 5.19, "oxygen_bond_angstrom": 1.955, "share_of_its_oxygens_on_Si": 0.42, "share_of_its_oxygens_on_Hf": 0.5}}, "Si_O_Si_bridges": 37, "oxygens_on_one_Si": 22, "O_O_bonds": 0}, "structure_from_the_learned_potentials": {"cell_angstrom": [10.5, 10.5, 28.0], "elements": "O O Si O O O O O O Si Si O Si Si Si O O O Si O O O Si O O O Si Si O O Si O O O Si O Si O O Si O O O O O Si O Si O Si Si O O Si Si Si O O O O O Si O O O O Si Si O O O O Hf O O Hf Hf O O Hf O O O Hf O O O O O O O O O Hf O O O Hf Hf O O Hf O Hf O O Hf O Hf O Hf O O O Hf O Hf Hf O O O O O Hf Hf O Hf Hf Hf Hf O O O O O O Hf O O O O Hf O O Be Be Ta O O Ta O Be O O O Be O O O O O Be Be", "tags": "0111101110000010111110111110000101101110001000100110001101101110110101012112212111112221121122221122211112222121211112222211211211111122112222221111111111111111111", "positions_angstrom": [[4.499, 5.243, 8.043], [1.927, 2.759, 9.809], [5.415, 1.783, 13.844], [9.918, 8.826, 11.361], [2.526, 7.114, 14.839], [5.368, 9.921, 7.873], [3.263, 1.642, 16.666], [8.062, 8.431, 9.573], [0.794, 4.918, 13.88], [0.792, 3.009, 8.693], [7.914, 2.068, 6.419], [8.447, 5.785, 8.552], [2.76, 0.124, 5.679], [0.438, 2.083, 5.908], [7.857, 6.776, 9.739], [2.792, 8.955, 5.265], [4.942, 5.969, 14.486], [0.985, 6.674, 11.355], [1.659, 3.574, 13.811], [8.8, 6.46, 11.051], [9.894, 7.241, 13.449], [0.823, 3.657, 5.524], [4.508, 0.175, 10.646], [4.517, 7.198, 16.777], [5.858, 0.764, 9.894], [7.511, 2.997, 10.541], [2.278, 2.13, 11.271], [3.788, 9.513, 8.066], [1.086, 4.467, 7.975], [6.609, 2.054, 5.414], [2.963, 7.455, 6.096], [6.26, 6.434, 9.783], [4.731, 3.863, 5.789], [7.535, 2.335, 16.938], [4.9, 5.493, 9.631], [4.02, 1.155, 5.26], [4.122, 7.16, 15.142], [2.528, 3.513, 15.168], [7.476, 9.603, 11.876], [8.201, 5.135, 7.095], [9.337, 1.757, 5.666], [6.716, 5.608, 6.526], [8.883, 0.588, 10.326], [8.079, 3.522, 7.123], [2.84, 0.066, 7.298], [6.01, 0.874, 8.288], [5.199, 4.058, 10.338], [5.057, 2.26, 5.946], [9.622, 5.495, 6.325], [8.913, 2.204, 10.687], [6.279, 3.561, 11.469], [3.342, 8.028, 7.573], [1.396, 0.926, 5.218], [5.08, 5.308, 6.514], [1.739, 8.716, 18.124], [9.462, 2.296, 13.877], [7.493, 1.018, 7.61], [9.253, 2.468, 12.278], [6.184, 7.309, 12.773], [1.676, 6.366, 6.113], [3.623, 6.176, 10.34], [8.595, 9.529, 10.709], [9.923, 2.895, 9.606], [4.261, 6.503, 5.715], [3.61, 9.713, 9.67], [0.641, 2.259, 13.996], [0.707, 5.04, 6.462], [10.047, 7.241, 11.78], [0.707, 1.94, 7.491], [2.386, 3.366, 12.383], [5.08, 1.998, 7.559], [3.72, 1.497, 11.029], [9.16, 4.665, 21.242], [5.727, 10.125, 19.161], [2.06, 10.038, 19.043], [3.909, 2.078, 22.348], [7.409, 2.079, 22.35], [4.845, 9.788, 11.953], [5.658, 6.027, 22.723], [5.845, 8.745, 17.628], [1.741, 5.447, 16.789], [1.521, 10.367, 14.531], [7.736, 7.69, 17.616], [0.551, 5.971, 18.445], [0.405, 8.801, 20.966], [9.161, 3.222, 22.772], [3.908, 8.8, 20.964], [4.364, 10.003, 17.121], [0.026, 0.175, 16.978], [3.913, 6.079, 20.764], [5.595, 2.895, 14.994], [2.456, 7.404, 18.714], [7.403, 8.799, 20.965], [9.153, 9.913, 21.25], [7.407, 6.08, 20.764], [9.154, 0.779, 22.722], [5.509, 2.093, 18.4], [3.99, 6.029, 18.575], [5.656, 9.917, 21.253], [7.413, 3.55, 20.956], [2.158, 3.22, 22.766], [9.123, 9.157, 17.31], [9.019, 3.446, 14.917], [9.027, 3.773, 16.872], [9.191, 5.13, 19.018], [0.409, 6.081, 20.763], [5.661, 4.667, 21.241], [5.657, 0.782, 22.729], [0.405, 7.324, 22.353], [9.113, 10.215, 19.094], [3.907, 7.325, 22.352], [9.095, 2.331, 18.802], [9.153, 8.468, 22.777], [5.694, 4.843, 19.132], [0.298, 1.335, 18.641], [7.233, 4.894, 16.996], [7.296, 6.037, 18.694], [0.407, 2.077, 22.346], [2.156, 6.025, 22.719], [3.911, 3.549, 20.954], [2.157, 0.778, 22.72], [0.405, 0.83, 20.763], [3.926, 1.151, 13.95], [7.408, 1.113, 18.602], [7.403, 7.324, 22.354], [0.2, 8.047, 18.215], [5.84, 3.441, 16.823], [2.156, 9.912, 21.248], [0.7, 6.408, 15.126], [3.896, 0.906, 18.557], [6.526, 4.735, 12.504], [9.041, 0.838, 14.373], [7.363, 10.175, 17.105], [2.162, 4.822, 19.095], [3.914, 0.83, 20.765], [2.156, 8.468, 22.775], [3.372, 10.417, 15.362], [5.602, 7.338, 19.008], [7.404, 0.83, 20.766], [0.409, 3.55, 20.952], [5.654, 8.471, 22.782], [2.16, 4.664, 21.241], [9.157, 6.027, 22.721], [5.659, 3.224, 22.767], [7.794, 0.064, 14.586], [9.173, 8.321, 14.325], [2.347, 3.467, 17.073], [2.002, 9.132, 16.594], [4.606, 8.735, 14.666], [6.168, 9.06, 13.109], [0.441, 3.052, 17.217], [1.184, 0.83, 13.373], [10.138, 8.513, 15.565], [2.219, 2.171, 18.76], [5.811, 2.276, 12.378], [2.293, 6.407, 10.818], [6.342, 0.455, 14.207], [1.334, 0.993, 11.892], [4.058, 4.353, 17.319], [7.791, 8.985, 14.462], [9.883, 5.738, 16.628], [0.736, 9.765, 15.762], [5.876, 5.853, 13.259]]}, "structure_after_r2SCAN": {"cell_angstrom": [10.5, 10.5, 28.0], "elements": "O O Si O O O O O O Si Si O Si Si Si O O O Si O O O Si O O O Si Si O O Si O O O Si O Si O O Si O O O O O Si O Si O Si Si O O Si Si Si O O O O O Si O O O O Si Si O O O O Hf O O Hf Hf O O Hf O O O Hf O O O O O O O O O Hf O O O Hf Hf O O Hf O Hf O O Hf O Hf O Hf O O O Hf O Hf Hf O O O O O Hf Hf O Hf Hf Hf Hf O O O O O O Hf O O O O Hf O O Be Be Ta O O Ta O Be O O O Be O O O O O Be Be", "tags": "0111101110000010111110111110000101101110001000100110001101101110110101012112212111112221121122221122211112222121211112222211211211111122112222221111111111111111111", "positions_angstrom": [[4.499, 5.243, 8.043], [2.026, 2.714, 9.67], [5.487, 1.766, 13.727], [10.002, 8.817, 11.133], [2.639, 7.056, 14.49], [5.368, 9.921, 7.873], [3.3, 1.576, 16.407], [8.029, 8.443, 9.467], [0.785, 4.877, 13.668], [0.792, 3.009, 8.693], [7.914, 2.068, 6.419], [8.447, 5.785, 8.552], [2.76, 0.124, 5.679], [0.438, 2.083, 5.908], [7.833, 6.799, 9.677], [2.792, 8.955, 5.265], [5.054, 5.898, 14.25], [0.975, 6.619, 11.182], [1.622, 3.52, 13.602], [8.772, 6.495, 10.981], [9.94, 7.258, 13.256], [0.823, 3.657, 5.524], [4.565, 0.14, 10.621], [4.579, 7.137, 16.504], [5.916, 0.728, 9.887], [7.538, 2.962, 10.374], [2.338, 2.082, 11.119], [3.788, 9.513, 8.066], [1.086, 4.467, 7.975], [6.609, 2.054, 5.414], [2.963, 7.455, 6.096], [6.25, 6.454, 9.742], [4.731, 3.863, 5.789], [7.67, 2.396, 16.748], [4.918, 5.489, 9.61], [4.02, 1.155, 5.26], [4.214, 7.094, 14.861], [2.536, 3.462, 14.928], [7.639, 9.646, 11.806], [8.201, 5.135, 7.095], [9.337, 1.757, 5.666], [6.716, 5.608, 6.526], [8.924, 0.567, 10.111], [8.079, 3.522, 7.123], [2.84, 0.066, 7.298], [6.01, 0.874, 8.288], [5.229, 4.056, 10.312], [5.057, 2.26, 5.946], [9.622, 5.495, 6.325], [8.911, 2.144, 10.579], [6.369, 3.541, 11.362], [3.342, 8.028, 7.573], [1.396, 0.926, 5.218], [5.08, 5.308, 6.514], [1.86, 8.665, 17.832], [9.438, 2.185, 13.773], [7.493, 1.018, 7.61], [9.168, 2.273, 12.189], [6.387, 7.304, 12.652], [1.676, 6.366, 6.113], [3.68, 6.188, 10.349], [8.655, 9.529, 10.546], [9.985, 2.924, 9.648], [4.261, 6.503, 5.715], [3.623, 9.698, 9.673], [0.63, 2.181, 13.808], [0.707, 5.04, 6.462], [10.073, 7.246, 11.601], [0.707, 1.94, 7.491], [2.378, 3.332, 12.205], [5.08, 1.998, 7.559], [3.803, 1.481, 10.99], [9.303, 4.585, 20.918], [5.922, 10.047, 18.824], [2.198, 9.985, 18.741], [4.051, 1.998, 22.023], [7.551, 1.999, 22.025], [4.952, 9.754, 11.91], [5.8, 5.947, 22.398], [5.957, 8.7, 17.276], [1.877, 5.472, 16.515], [1.635, 10.314, 14.264], [7.865, 7.734, 17.367], [0.68, 5.954, 18.15], [0.547, 8.722, 20.642], [9.304, 3.143, 22.447], [4.051, 8.721, 20.639], [4.482, 9.977, 16.838], [0.211, 0.14, 16.718], [4.055, 5.999, 20.44], [5.663, 2.882, 14.871], [2.558, 7.361, 18.467], [7.545, 8.72, 20.64], [9.296, 9.834, 20.925], [7.549, 6.001, 20.44], [9.296, 0.699, 22.397], [5.629, 2.047, 18.148], [4.085, 5.996, 18.251], [5.799, 9.837, 20.928], [7.555, 3.471, 20.631], [2.3, 3.14, 22.441], [9.254, 9.151, 16.976], [9.084, 3.461, 14.695], [9.152, 3.818, 16.614], [9.308, 5.084, 18.711], [0.551, 6.002, 20.438], [5.804, 4.587, 20.916], [5.8, 0.702, 22.404], [0.548, 7.244, 22.028], [9.207, 10.146, 18.77], [4.049, 7.245, 22.028], [9.232, 2.252, 18.605], [9.295, 8.389, 22.452], [5.844, 4.792, 18.784], [0.44, 1.307, 18.358], [7.367, 4.959, 16.683], [7.426, 6.049, 18.382], [0.549, 1.998, 22.022], [2.299, 5.945, 22.394], [4.053, 3.469, 20.63], [2.299, 0.698, 22.395], [0.547, 0.75, 20.438], [3.968, 1.207, 13.742], [7.546, 1.087, 18.309], [7.546, 7.245, 22.029], [0.316, 8.025, 17.918], [5.978, 3.49, 16.661], [2.299, 9.832, 20.923], [0.805, 6.416, 14.842], [4.018, 0.87, 18.255], [6.722, 4.712, 12.368], [8.978, 0.818, 14.443], [7.508, 10.247, 16.664], [2.287, 4.772, 18.788], [4.057, 0.75, 20.44], [2.299, 8.388, 22.45], [3.488, 10.377, 15.071], [5.715, 7.301, 18.673], [7.546, 0.751, 20.441], [0.551, 3.47, 20.628], [5.796, 8.392, 22.457], [2.303, 4.584, 20.916], [9.3, 5.947, 22.396], [5.802, 3.145, 22.443], [7.72, 0.045, 14.868], [9.245, 8.326, 14.144], [2.448, 3.422, 16.812], [2.151, 9.044, 16.303], [4.731, 8.663, 14.475], [6.341, 9.051, 13.009], [0.54, 3.069, 17.008], [1.225, 0.789, 13.155], [10.303, 8.506, 15.302], [2.356, 2.141, 18.516], [5.966, 2.249, 12.29], [2.316, 6.384, 10.718], [6.321, 0.402, 14.193], [1.365, 0.944, 11.684], [4.146, 4.31, 17.036], [7.861, 8.934, 14.448], [10.01, 5.752, 16.357], [0.896, 9.72, 15.503], [6.061, 5.84, 13.085]]}, "run_times": ["melt and quench of 2 cells with the learned potential PET-MAD, 64 runs (163 atoms): 3,108 to 7,064 s each on 4 vCPUs (AMD EPYC).", "r²SCAN relaxation, 128 runs (163 atoms): 104 to 1,560 s each on 16 vCPUs (AMD EPYC, Intel Xeon).", "HSE06 single point, 4 runs (163 atoms): 369 to 661 s each on 16 vCPUs (AMD EPYC, Intel Xeon)."]}